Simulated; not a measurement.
{"formula": "AgInTe2", "space_group": "I-42d", "property": "point defect", "of": {"defect": "Sn on In's site"}, "method": {"name": "DD-RSH-CAM supercell at one k-point, with the atoms held where r²SCAN+rVV10 left them after a search in PBEsol, and corrected for its size", "program": "VASP 6.6.1, with our DFT code for the band gap and the permittivities, and pydefect 0.10.1 for the correction", "known_error": "Seventeen donors' levels were 0.19 eV from measured ones on average, but the six deeper than 0.1 eV were 0.4 off and the worst 1.7."}, "notes": ["Charges from +1 to −1 were calculated, in a supercell of 48 atoms whose images lie 12.1 Å apart. There, at one mean-value k-point, away from Γ, VASP relaxed nine defect structures with PBEsol, and then, with r²SCAN+rVV10, the best at each charge that the defect held. A relaxation stops, often at its first step in the second functional, once it is predicted to gain under 4 meV more in the first or 8 meV in the second, and that gain is counted. One that runs out of steps may have up to 50 meV left. The size correction (after Kumagai and Oba) uses a static permittivity of 11.9 to 12.6 by axis.", "Only the nearest neighbours are listed, so longer bonds may be left out.", "The remaining notes are on the crystal's structure and ground state.", "r²SCAN+rVV10 puts Cu's and Ag's filled d levels too high, so such a compound's gap is typically 0.6 to 1.1 eV too narrow, and can close.", "With spin–orbit coupling a gap in r²SCAN+rVV10 is usually too narrow, so it needn't be nearer the real one than the gap without."], "structure": {"cell": {"a": 6.476, "c": 12.758}, "sites": [["Ag", "4a", 0, 0, 0], ["In", "4b", 0, 0, 0.5], ["Te", "8d", 0.2457, 0.25, 0.125]], "relaxed_in": "r²SCAN+rVV10", "starting_structure": "a measured one from the Crystallography Open Database"}, "values": {"host_band_gap_eV": 1.26, "stable_charges": [1, 0], "transition_levels": [{"charges": "+1/0", "above_valence_band_eV": 1.02, "below_conduction_band_eV": 0.24}]}, "ground_state": {"method": "r²SCAN+rVV10", "program": "our DFT code", "energy_above_hull_meV_per_atom": 0, "magnetic_order": "none"}, "notes_on_the_results": {"notes": ["VASP then ran DD-RSH-CAM on three of the defect's structures and on the perfect cell, with the atoms held. Those are the states that were stable in r²SCAN or might become so, and the hybrid hasn't tested any other charge. The valence-band top is the perfect cell's highest level, moved by r²SCAN's step from its k-point to the true top, and the gap of 1.3 eV is DD-RSH-CAM's by our DFT code. These values leave out spin–orbit coupling, which narrows the ground state's gap by 0.19 eV. DD-RSH-CAM's share of exact exchange falls from 100% at short range to 10% at long range, which is the inverse of the crystal's electronic permittivity, and is half way between at 0.4 Å.", "As the Fermi level rises through the gap, the defect's charge goes from +1 to 0. (+1/0) lies 1.02 eV above the valence-band top and 0.24 eV below the conduction-band bottom. No negative state was found to be stable in the gap (though the crossing (0/−1) lies only 0.06 eV inside the conduction band).", "Counting from the valence-band top, the study from r²SCAN+rVV10's energies, in HSE06's gap of 1.0 eV, has (+1/0) at 0.79 eV. That puts (+1/0) 0.20 eV below HSE06's conduction-band bottom.", "At a charge of +1, it has 4 Te at 2.80 Å, where In had 4 Te at 2.81 Å. At a charge of 0, with one unpaired electron and 84% of the atoms' spin on one Sn and four Te, it has 4 Te at 2.91 Å, where In had 4 Te at 2.81 Å."]}, "run_times": {"this_property": ["Our DFT code, r²SCAN DFPT permittivity and Born charges with their ground state (8 atoms, 147 k-points, 147-point k-mesh for the density and further k-points of its own for the field's response): 97 s on 4 vCPUs (AMD EPYC 9R45).", "Our DFT code, RPA@r²SCAN dielectric matrix at one q-point with its ground state (8 atoms, 4 k-points, 1,116 empty bands, 150 eV screening cutoff): 30 s on 16 vCPUs (AMD EPYC).", "Our DFT code, DD-RSH-CAM single point (8 atoms, 75 k-points): 57 s on 16 vCPUs (AMD EPYC).", "Our DFT code, r²SCAN single point, 2 runs (8 atoms): 7 s (32 k-points) and 9 s (147 k-points) on 4 vCPUs (Intel Xeon 6975P-C).", "Our DFT code, r²SCAN single point with band energies, 3 runs (8 atoms): from 8 s (5×5×5 k-mesh, bands at 3 k-points) to 17 s (5×5×5 k-mesh, bands at 61 k-points) on 4 vCPUs, summing to 37 s.", "Our DFT code, HSE06 single point, 2 runs (8 atoms, 75 k-points): 43 to 45 s each on 16 vCPUs (AMD EPYC).", "Our DFT code, r²SCAN DFPT Γ-point phonons, permittivity and Born charges with their ground state (8 atoms, 147 k-points, 147-point k-mesh for the density and further k-points of its own for the field's response): 68 s on 16 vCPUs (AMD EPYC).", "pydefect, finite-size charge corrections, 15 runs: 2 to 3 s each on 4 vCPUs (AMD EPYC), summing to 39 s.", "Its runs, timed or not, include those on the perfect crystal, and the semilocal search for the defect's structures."]}}